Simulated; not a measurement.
{"formula": "YTaO4", "space_group": "I4_1/a", "property": "lattice thermal conductivity", "of": {"temperature_K": 300}, "method": {"name": "harmonic phonons by finite displacements in r²SCAN", "program": "Our DFT code for the forces and phonopy 4.13 for the interpolation, with our own scripts for the force constants and sums", "known_error": "In our tests of r²SCAN, 11 of 136 crystals with a measured structure had an imaginary mode, and in 7 crystals whose lowest mode was at 20i to 73i cm⁻¹, VASP's lay within 9 cm⁻¹ of it."}, "notes": ["Wavevectors q are in the reciprocal axes of the conventional cell.", "The values leave out spin–orbit coupling.", "The remaining notes are on the crystal's structure and ground state.", "In a wide-gap oxide of Ti, V, Nb, Ta, Mo or W, the gap in r²SCAN is typically 0 to 15% below the measured edge of absorption, by our tests."], "caution": "The crystal's structure or ground state is in some doubt; see the notes after the results.", "structure": {"origin_choice": 2, "cell": {"a": 5.198, "c": 10.96}, "sites": [["Y", "4a", 0, 0.25, 0.125], ["Ta", "4b", 0, 0.25, 0.625], ["O", "16f", 0.1793, 0.0015, 0.7156]], "relaxed_in": "r²SCAN", "starting_structure": "a guess, made by putting other elements into another crystal's structure, and relaxing or resizing it with learned potentials"}, "values": {"conductivity_W_per_m_K": null}, "ground_state": {"method": "r²SCAN", "program": "our DFT code", "energy_above_hull_meV_per_atom": 15, "magnetic_order": "none"}, "notes_on_the_results": {"notes": ["No conductivity was calculated, since the Boltzmann equation needs every phonon to be real.", "There are imaginary modes at 1 of the 4 wavevectors that were calculated. The lowest calculated mode is 23i cm⁻¹ at q = (1/2, 0, 1/2). It has 62% of its kinetic energy on Ta, 24% on O and 14% on Y. O moves furthest. So the crystal would probably distort at 0 K, unless zero-point motion prevents it. Heat can make such a structure stable, which harmonic phonons can't show. The interpolation between the waves goes down to 44i cm⁻¹, which may be its own error.", "The remaining notes are on the crystal's structure and ground state.", "The crystal lies 15 meV per atom above another structure of this formula, a measured one (COD 1535553) in space group P2/c."]}, "run_times": {"this_property": ["Our DFT code, r²SCAN single point, 11 runs (12 atoms, 128 k-points): 14 to 31 s each on 4 vCPUs (AMD EPYC), summing to 4.8 min.", "Our DFT code, r²SCAN single point, 32 runs (24 atoms, 64 k-points): 8 to 18 s each on 16 vCPUs (AMD EPYC), summing to 7.6 min.", "Our DFT code, r²SCAN DFPT permittivity and Born charges with their ground state (12 atoms, 75 k-points, further k-points of its own for the field's response): 12 s on 16 vCPUs (AMD EPYC).", "phonopy, phonon spectrum and thermal properties from given force constants (12 atoms): 5 s on 4 vCPUs (AMD EPYC).", "phonopy, phonon density of states from given force constants (12 atoms): 3 s on 4 vCPUs (AMD EPYC).", "Together these used 2.4 vCPU-hours."]}}